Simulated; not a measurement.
{"formula": "KNa2Bi", "space_group": "Fm-3m", "property": "band gap", "method": {"name": "HSE06, without phonons or spin–orbit coupling, but for the values that name the coupling", "program": "dft", "known_error": "In our tests on 56 compounds of Tl, Pb or Bi, HSE06 without spin–orbit coupling missed the measured gap by 0.5 eV on average, and was usually too wide."}, "notes": ["The change that spin–orbit coupling makes to the gap is from HSE06 made self-consistent with it.", "In our tests on 16 gaps under 4 eV, HSE06 with the coupling was 0.2 eV narrower than measured on average, and it can be 1 eV narrower in an ionic crystal.", "The remaining notes are on the crystal's structure and ground state.", "The ground state's two gaps alone don't show whether spin–orbit coupling has inverted the bands."], "caution": "Some of these results are doubtful; see the notes after them.", "structure": {"cell": {"a": 7.811}, "sites": [["K", "4a", 0, 0, 0], ["Na", "8c", 0.25, 0.25, 0.25], ["Bi", "4b", 0.5, 0.5, 0.5]], "relaxed_in": "r²SCAN+rVV10", "starting_structure": "a calculated one from the Materials Project"}, "values": {"band_gap_eV": 0.54, "gap_type": "direct", "valence_top_at": "Γ", "conduction_bottom_at": "Γ", "least_direct_gap_eV": 0.54, "band_gap_with_spin_orbit_eV": 0.0}, "ground_state": {"method": "r²SCAN+rVV10", "program": "dft", "energy_above_hull_meV_per_atom": 0, "band_gap_eV": 0.6, "band_gap_with_spin_orbit_eV": 0.11, "magnetic_order": "none"}, "notes_on_the_results": {"notes": ["With the coupling, any gap is under 0.05 eV."]}, "run_times": {"this_property": ["HSE06 single point (4 atoms, 5×5×5 k-mesh): 14 s on 16 vCPUs (Intel Xeon).", "HSE06+SOC single point (4 atoms, 5×5×5 k-mesh): 56 s on 16 vCPUs (Intel Xeon).", "Together these used 19 vCPU-minutes."]}}